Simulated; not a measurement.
{"fragment": "I", "formula": "I", "covered_by": "O*, 12 in the cell, or 12.3 a nm²", "face": "CsCl-type RuSi(110)", "about": "Part of a network of reactions for the thermal atomic layer deposition of RuSi on itself. The slab was cut from the crystal at rev-vdW-DF2's lattice (a = 2.931 Å), and is 6.3 Å thick, with its lowest 50% of atoms held and Ru and Si outermost. In rev-vdW-DF2 it had the lowest surface energy of 8 endings of 5 low-index faces that aren't polar, each in its smallest cell, at chemical potentials midway between those of the film's equilibria with its two neighbouring solids. In rev-vdW-DF2's tests of this slab with Cl, CO and an adatom, a finer k-mesh than the energies' moved an energy of adsorption by up to 0.03 eV (1.5%), a wider cell (where the site was the same) by 0.02 eV (1.1%), and more held layers by 0.04 eV (2.2%), where the percentages are of those energies' mean size. The film is taken to be this form of the crystal, though it may grow in another, or be amorphous.", "method": "Plane-wave PAW DFT in our DFT code. rev-vdW-DF2 made the structures and vibrations, from starts that learned potentials proposed, and r²SCAN+rVV10, optB88-vdW and RPBE are single points on those structures. optB88-vdW is close kin to rev-vdW-DF2, so their agreement shows little. RPBE has no dispersion, so it binds large fragments too weakly, to the slab and to each other. A star marks what is adsorbed. Energies are electronic, with no zero-point energy unless they say so. PET-MAD ran with D3 dispersion. The slab is Ru32Si32, with its lowest 32 atoms held, in a cell of 0.97 nm² by 22.5 Å, with a dipole correction. Its k-mesh is 2×2 shifted for structures and 3×3 for energies, which are extrapolated from a Gaussian smearing of 0.2 eV. Each energy had a search for lower electronic states. rev-vdW-DF2's also tested for a magnet, and the other methods have spin only where it found one. In a bond or a structure the slab's atoms are marked (s) and the layer's (l), and z is from the slab's highest atom under the layer alone. Atoms count as bonded within 1.22 times the sum of their covalent radii plus 0.1 Å, and hollows of different stacking aren't told apart. Wavenumbers are with the slab held still, so by the reduced mass the stretch of a bond to one of its atoms is too low, by up to about half where that atom is much the lighter. The layer is held still too, so the stretch of a heavy atom's bond to one of its light atoms can be several times too low. The layer's copies are spectators, and whatever the equation names is added to them. Every structure has that same count, which stay whole on the slab but are arranged anew, and its energy is taken against the layer alone, as its own search arranged it, which needn't be the lowest way. What is added can squeeze the spectators into the rest of a small cell, which can cost more than on a wide face at this coverage. Only a metal atom that is added, bare or in a complex, may bond to spectators, and not if one of its ligands is their like. Any other bond to one counts as another species, and so as another step. Whether such a layer would form, or last at a process's temperature, isn't tested here.", "the_layer_alone_in_rev-vdW-DF2": {"copies_by_their_bonds": {"O to 2 Si": 6, "O to 2 Ru and 1 Si": 4, "O to 1 Ru and 2 Si": 2}, "it_rebuilds_the_face": "It moves atoms of the slab by up to about 1.5 Å."}, "known_errors": ["Against 9 binding energies of H, O and small molecules on Ru, Rh and Ir, derived from measurements, the mean absolute error was 0.33 eV (29% of the mean size) in rev-vdW-DF2, 0.49 (43%) in r²SCAN+rVV10, 0.33 (29%) in optB88-vdW and 0.29 (25%) in RPBE. In rev-vdW-DF2, all of them were too strong. RPBE's error is mostly that of NH₃ and two alkanes, which it binds too weakly or not at all. In rev-vdW-DF2, 7 differences between them of over 0.2 eV (0.61 on average) were 25% off, and 100% had the right sign. So rev-vdW-DF2 missed our pass mark (0.2 eV and 25%, with differences under 50% off and 85% right in sign). Trends between faces are barely tested. No measured case had a halogen, a precursor or a large ligand, or was on Mo or a compound.", "That check is of clean faces. Among spectators only two values were checked, water's binding among O on Ru and CO's barrier to burning among O on Rh (with 0.44 of a layer, against the measured 0.5), and the mean absolute error was 0.18 eV (20% of the mean size) in rev-vdW-DF2, 0.33 (37%) in r²SCAN+rVV10, 0.18 (21%) in optB88-vdW and 0.27 (30%) in RPBE. These are too few for a pass.", "A lower arrangement may exist. A fragment that is no step's reactant has seldom had such a start.", "Of 161 random states and tops on covered faces, a search twice as long from another seed found one lower by over 0.1 eV for 29 (18%), by 1.12 eV at most, and only a higher one for 25. It found one for 1 of the 2 that had none.", "In 14 random cases with no spin in the narrower cells, VASP's r²SCAN+rVV10 gave the saddles' heights over their two ends within 0.008 eV of this program's on average (1.0% of their mean size), and 0.04 eV at worst."], "search": "The learned potential PET-MAD relaxed 120 starts, and then 64 changes to the lowest. Some were set aside, as one of the slab's atoms left its site (7 starts). Another learned potential relaxed the lowest again. DFT relaxed 2 of the proposed structures.", "reaction": "I(g) → I*", "its_energy_eV": {"covered": {"rev-vdW-DF2": -2.28, "r²SCAN+rVV10": -2.39, "optB88-vdW": -2.25, "RPBE": -1.48, "range": "0.91 eV, 43% of their mean size (0.14 eV without RPBE)", "signs": "agree"}, "clean": {"rev-vdW-DF2": -2.73, "r²SCAN+rVV10": -2.78, "optB88-vdW": -2.67, "RPBE": -2.12}}, "rise_from_the_clean_face_eV": {"rev-vdW-DF2": 0.44, "r²SCAN+rVV10": 0.39, "optB88-vdW": 0.42, "RPBE": 0.63, "range": "0.24 eV, 51% of their mean size (0.05 eV without RPBE)", "signs": "agree"}, "in_rev-vdW-DF2": {"bonded": "I to 1 Ru and 2 Si", "bonded_on_the_clean_face": "I to 2 Ru", "bonds_to_the_slab_Å": {"I1–Si(s)": [2.92, 2.95], "I1–Ru(s)": [2.94]}, "bader_charge_e": -0.19, "work_function_eV": {"the_layer_alone": 5.41, "with_it": 5.3}, "wavenumbers_cm-1": "51 56 101", "to_the_nearest_spectators_Å": ["I1–O(l) 3.31", "I1–O(l) 3.40", "I1–O(l) 3.47"], "structure_Å": "I1 0.00 0.00 1.03; Si(s) 0.71 1.63 -1.28; Si(s) -1.00 -1.09 -1.52; Ru(s) 1.43 -0.70 -1.43; O(l) 1.34 2.81 -0.09; O(l) 1.24 -2.69 -0.63; O(l) -3.19 0.61 -0.19"}, "notes_on_the_results": {"doubts": ["I*, with the layer, moves an atom of the slab by about 2.09 Å, so it doesn't simply lie on the face as that was cut."]}, "run_times": ["a search for a fragment's layers with the learned potential PET-MAD (84 atoms): 2,364 s on 16 vCPUs (AMD EPYC).", "anneals by molecular dynamics, and relaxations with a learned potential, and not DFT (76 atoms): 105 s on one shared H100.", "relaxations with a learned potential, and not DFT, 2 runs (76 to 77 atoms): 1 to 3 s each on one shared H100.", "rev-vdW-DF2 relaxation of a slab in our DFT code, 6 runs (76 to 77 atoms): 62 to 221 s each on 16 vCPUs (AMD EPYC, Intel Xeon).", "rev-vdW-DF2 single point on a slab in our DFT code, with a search for lower electronic states, 5 runs (76 to 77 atoms): 40 to 368 s each on 16 vCPUs (AMD EPYC, Intel Xeon).", "a search for a fragment's poses with the learned potential PET-MAD (65 atoms): 45 s on 16 vCPUs (AMD EPYC).", "a search for a fragment's poses among spectators with the learned potential PET-MAD (77 atoms): 407 s on 16 vCPUs (AMD EPYC).", "r²SCAN+rVV10 single point on a slab in our DFT code, with a search for lower electronic states, 3 runs (76 to 77 atoms): 122 to 180 s each on 16 vCPUs (AMD EPYC, Intel Xeon).", "optB88-vdW single point on a slab in our DFT code, with a search for lower electronic states, 3 runs (76 to 77 atoms): 35 to 54 s each on 16 vCPUs (AMD EPYC, Intel Xeon).", "RPBE single point on a slab in our DFT code, with a search for lower electronic states, 3 runs (76 to 77 atoms): 32 to 35 s each on 16 vCPUs (AMD EPYC, Intel Xeon).", "rev-vdW-DF2 force constants of an adsorbate by finite differences in our DFT code (77 atoms): 102 s on 16 vCPUs (Intel Xeon)."]}